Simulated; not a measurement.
{"conductor": "NiAl (CsCl type)", "boundary": "Σ3 (112)[1-10] symmetric tilt boundary", "disorientation_deg": 60.0, "guest": "Ag in place of Al", "series": ["The resistance that guests add to the Σ3 (112)[1-10] symmetric tilt boundary of NiAl (CsCl type)", "The resistance that Ag adds to conductors' grain boundaries"], "method": "Landauer transmission at zero bias between two semi-infinite perfect crystals, from plane-wave PAW DFT in our DFT code, in r²SCAN, PBEsol and LAK (the meta-GGA of Lebeda, Aschebrock and Kümmel), all on one structure. The junction's potential comes from a slab of 86 atoms, with about 15 Å or more of each crystal, k-points that span 38 Å or more, a Gaussian smearing of 0.1 eV and no search for lower electronic states. Each crystal's potential comes from a bulk run of its own. The plane waves fade out smoothly around 480 eV in r²SCAN, 360 eV in PBEsol and 570 eV in LAK. The conductance per area, G, is averaged over the electrons' energies at 300 K, with the atoms at rest, and is summed over 1,624 inequivalent k-points in r²SCAN, which the program refined. With G₁ and G₂ the perfect crystals' ballistic conductances, the specific resistance is 1/G − (1/G₁ + 1/G₂)/2, a formula that takes the arriving electrons' directions to be randomised. 1 fΩ m² is 10⁻¹⁵ Ω m². Those sizes and methods are of the cell with 4.98 guests per nm². The clean boundary has the same cutoffs, in its own repeat.", "structure_found_by": "The clean boundary is flat, ordered and at 0 K. 1,011 trials on interatomic potentials, ranked by the learned potential PET-MAD, proposed its forms, at the crystal's own composition. r²SCAN relaxed the best in a periodic bicrystal, whose boundaries are about 13 Å apart, and this is the lowest that ended soundly, or the simplest that ties with it. It was then set between two perfect crystals at r²SCAN's lattice, which were held at the offset of that bicrystal's grains, and r²SCAN relaxed the 20 Å between them again, in a slab with about 7 Å or more of each. At 1.24 guests per nm², a learned potential proposed the guest's sites, r²SCAN relaxed 4 of them, and the lowest sound one was taken. Each denser cell starts from that site in a smaller repeat, with no new search, so it needn't be the lowest form at its coverage, and whether it would form wasn't calculated. Every cell was relaxed as a bicrystal with guests at one of its two boundaries, whose grains could part and slide, and then between perfect crystals as the clean one was. The guests are an ordered array, and not a random one. The dilute guest had no moment over 0.1 μB, so no cell has spin.", "tests": "On 15 ordered grain boundaries in 11 conductors, 25 Å of each crystal in the slab changed the resistance by at most 0.5%. Relaxing a region about 10 Å thicker around each of those boundaries changed its resistance by at most 2%. As a second code, SIESTA with TBtrans repeated 200 of our smaller ordered boundaries in PBEsol, on the same structures and by the same formula. Of those, 95 had a guest, and 183 were drawn at random. It gave no result on 2 more. Our DFT code's whole resistance differed from SIESTA's by a median 1.3%, and by at most 20%. In seven null tests, in which the guest was the host's own atom in a shaken supercell, the resistance came within 1.5% of the clean boundary's, and our margin for a real change is twice that. Without the refined run, what the guests add in the main method moved by a median 0.2% of the clean boundary's resistance, and by at most 3%, in 51 cells of 19 cases. A null test at copper's coherent twin was then 3.6% off, so without that run the margin is 7% at a boundary that reflects under a tenth.", "lab_check": "We found no usable measurement of what a known amount of an impurity adds to a boundary's resistance. On elemental metals' clean boundaries this method missed its lab check, as in earlier studies, since real polycrystals resisted up to several times as much.", "the_dilute_site": {"about": "In r²SCAN, PBEsol and RPBE, on r²SCAN's structures, scaled to each method's lattice, at a fixed length and at 0 K. A negative energy favours the boundary over the guest's lowest such site in the bulk. In 20 tests, twice the area moved such an energy by about 0.04 eV on average (3 to 6% of the mean size), and by 0.2 eV at most. The lab check above isn't of these energies.", "sort": "in place of Al", "distance_from_the_boundary's_plane_A": 1.21, "segregation_energy_eV": {"r²SCAN": -0.4, "PBEsol": -0.38, "RPBE": -0.35}}, "by_coverage": [{"guests_per_nm2": 1.24, "guests'_spacing_along_their_rows_and_between_those_A": [9.5, 8.5], "doubts": ["Some of these results are doubtful; see the notes after them."], "results": {"r²SCAN": {"specific_resistance_fOhm_m2": 0.317, "conductance_per_fOhm_m2": 0.7861, "perfect_crystal's_ballistic_conductance_per_fOhm_m2": 1.05, "percent_of_channels_reflected": 24.9, "program's_estimate_of_the_k_sum's_error_in_the_conductance_percent": 0.5}, "PBEsol": {"specific_resistance_fOhm_m2": 0.307, "conductance_per_fOhm_m2": 0.7945, "perfect_crystal's_ballistic_conductance_per_fOhm_m2": 1.05, "percent_of_channels_reflected": 24.4, "program's_estimate_of_the_k_sum's_error_in_the_conductance_percent": 0.6}, "LAK": {"specific_resistance_fOhm_m2": 0.333, "conductance_per_fOhm_m2": 0.7757, "perfect_crystal's_ballistic_conductance_per_fOhm_m2": 1.05, "percent_of_channels_reflected": 25.8, "program's_estimate_of_the_k_sum's_error_in_the_conductance_percent": 0.6}}, "clean_boundary's_specific_resistance_fOhm_m2": {"r²SCAN": 0.291, "PBEsol": 0.281, "LAK": 0.306}, "added_resistance_fOhm_m2": {"r²SCAN": 0.026, "PBEsol": 0.027, "LAK": 0.027}, "added_as_percent_of_the_clean": {"r²SCAN": 9, "PBEsol": 9, "LAK": 9}, "agreement": "All 3 methods with a value have it raise the resistance, by 9%.", "in_r²SCAN": {"guest's_neighbours_within_1.25_times_its_shortest_bonds_A": {"Al": [2.5, 2.82, 2.83, 2.83, 2.85, 2.85], "Ni": [2.57, 2.58, 2.58, 2.62, 2.62, 2.68, 2.68]}, "widening_over_the_clean_boundary_A": 0.02, "grains'_slide_from_the_start_A": 0.06, "largest_change_in_a_distance_under_3.5_A_from_the_start_A": 0.02, "guest's_Bader_charge_e": -0.64}, "notes_on_the_results": {"doubts": ["In r²SCAN and PBEsol and LAK this cell or the clean one lacks the second, refined self-consistent run, so their difference is less sure."]}}, {"guests_per_nm2": 2.49, "guests'_spacing_along_their_rows_and_between_those_A": [6.4, 6.3], "doubts": ["Some of these results are doubtful; see the notes after them."], "results": {"r²SCAN": {"specific_resistance_fOhm_m2": 0.334, "conductance_per_fOhm_m2": 0.7758, "perfect_crystal's_ballistic_conductance_per_fOhm_m2": 1.05, "percent_of_channels_reflected": 25.9, "program's_estimate_of_the_k_sum's_error_in_the_conductance_percent": 0.6}, "PBEsol": {"specific_resistance_fOhm_m2": 0.324, "conductance_per_fOhm_m2": 0.7836, "perfect_crystal's_ballistic_conductance_per_fOhm_m2": 1.05, "percent_of_channels_reflected": 25.4, "program's_estimate_of_the_k_sum's_error_in_the_conductance_percent": 0.5}, "LAK": {"specific_resistance_fOhm_m2": 0.351, "conductance_per_fOhm_m2": 0.7649, "perfect_crystal's_ballistic_conductance_per_fOhm_m2": 1.05, "percent_of_channels_reflected": 26.8, "program's_estimate_of_the_k_sum's_error_in_the_conductance_percent": 0.4}}, "clean_boundary's_specific_resistance_fOhm_m2": {"r²SCAN": 0.291, "PBEsol": 0.281, "LAK": 0.306}, "added_resistance_fOhm_m2": {"r²SCAN": 0.043, "PBEsol": 0.043, "LAK": 0.045}, "added_as_percent_of_the_clean": {"r²SCAN": 15, "PBEsol": 15, "LAK": 15}, "agreement": "All 3 methods with a value have it raise the resistance, by 15%.", "in_r²SCAN": {"guest's_neighbours_within_1.25_times_its_shortest_bonds_A": {"Al": [2.51, 2.79, 2.79, 2.83, 2.83, 2.85], "Ni": [2.57, 2.58, 2.58, 2.61, 2.61, 2.68, 2.68]}, "widening_over_the_clean_boundary_A": 0.04, "grains'_slide_from_the_start_A": 0.18, "largest_change_in_a_distance_under_3.5_A_from_the_start_A": 0.22, "guest's_Bader_charge_e": -0.65}, "notes_on_the_results": {"doubts": ["In r²SCAN and PBEsol and LAK this cell or the clean one lacks the second, refined self-consistent run, so their difference is less sure."]}}, {"guests_per_nm2": 4.98, "guests'_spacing_along_their_rows_and_between_those_A": [4.0, 5.0], "doubts": ["Some of these results are doubtful; see the notes after them."], "results": {"r²SCAN": {"specific_resistance_fOhm_m2": 0.396, "conductance_per_fOhm_m2": 0.7399, "perfect_crystal's_ballistic_conductance_per_fOhm_m2": 1.05, "percent_of_channels_reflected": 29.3, "program's_estimate_of_the_k_sum's_error_in_the_conductance_percent": 0.5}, "PBEsol": {"specific_resistance_fOhm_m2": 0.381, "conductance_per_fOhm_m2": 0.75, "perfect_crystal's_ballistic_conductance_per_fOhm_m2": 1.05, "percent_of_channels_reflected": 28.6, "program's_estimate_of_the_k_sum's_error_in_the_conductance_percent": 0.4}, "LAK": {"specific_resistance_fOhm_m2": 0.42, "conductance_per_fOhm_m2": 0.7262, "perfect_crystal's_ballistic_conductance_per_fOhm_m2": 1.05, "percent_of_channels_reflected": 30.5, "program's_estimate_of_the_k_sum's_error_in_the_conductance_percent": 0.5}}, "clean_boundary's_specific_resistance_fOhm_m2": {"r²SCAN": 0.291, "PBEsol": 0.281, "LAK": 0.306}, "added_resistance_fOhm_m2": {"r²SCAN": 0.105, "PBEsol": 0.1, "LAK": 0.114}, "added_as_percent_of_the_clean": {"r²SCAN": 36, "PBEsol": 36, "LAK": 37}, "agreement": "All 3 methods with a value have it raise the resistance, by 36% to 37%.", "in_r²SCAN": {"guest's_neighbours_within_1.25_times_its_shortest_bonds_A": {"Ni": [2.46, 2.5, 2.6, 2.6, 2.62, 2.7, 2.7], "Al": [2.53, 2.71, 2.71, 2.83, 2.83, 2.93]}, "widening_over_the_clean_boundary_A": 0.09, "grains'_slide_from_the_start_A": 0.39, "largest_change_in_a_distance_under_3.5_A_from_the_start_A": 0.23, "guest's_Bader_charge_e": -0.69}, "notes_on_the_results": {"doubts": ["From its start at the searched site the grains slid by 0.4 Å, and neighbours' distances changed by up to 0.2 Å. So the boundary has changed its form, and the added resistance includes that.", "In r²SCAN and PBEsol and LAK this cell or the clean one lacks the second, refined self-consistent run, so their difference is less sure."]}}], "the_boundary": {"about": "In r²SCAN, for the clean boundary in the periodic bicrystal. A bond joins unlike atoms within 3.1 Å. An atom is disturbed if its neighbours lie, as a root mean square, over a tenth of the shortest bond from their places in either grain.", "lattice_constants_A": [2.864, 2.864, 2.864], "energy_J_m2": 0.427, "excess_volume_A3_per_A2": 0.12, "repeat's_area_A2": 20.1, "the_boundary's_plane_is": "a mirror", "disturbed_atoms_per_nm2": 29.9, "net_bonds_missing_per_nm2": 10.0, "shortest_distances_A": {"bicrystal": {"Al–Al": 2.61, "Al–Ni": 2.43, "Ni–Ni": 2.52}, "bulk": {"Al–Al": 2.86, "Al–Ni": 2.48, "Ni–Ni": 2.86}}}, "structure_at_4.98_guests_per_nm2": {"guest's_place_among_the_atoms_between_counted_from_0": 15, "repeat_in_the_plane_A": [[4.05, 0.0, 0.0], [0.0, 4.9602, 0.0]], "lower_crystal": {"fills_the_heights_below_A": 2.979, "vectors_A": [[4.05, 0.0, 0.0], [0.0, 4.9602, 0.0], [-2.025, 1.6534, 1.1691]], "atoms_A": [["Ni", 1.013, 3.32, 3.564], ["Al", 1.013, 4.146, 5.902]]}, "atoms_between_A": [["Al", 1.013, 0.836, 3.566], ["Ni", 1.013, 3.318, 3.566], ["Al", 3.038, 2.49, 4.74], ["Ni", 3.038, 0.009, 4.733], ["Al", 1.013, 4.139, 5.91], ["Ni", 1.013, 1.655, 5.903], ["Al", 3.037, 0.826, 7.07], ["Ni", 3.037, 3.308, 7.084], ["Al", 1.012, 2.489, 8.233], ["Ni", 1.012, 0.016, 8.264], ["Ni", 3.037, 1.64, 9.352], ["Al", 3.037, 4.144, 9.437], ["Ni", 1.013, 3.393, 10.499], ["Al", 1.012, 0.876, 10.654], ["Ni", 3.037, -0.005, 11.769], ["Ag", 3.038, 2.458, 11.838], ["Al", 1.012, 3.831, 12.998], ["Ni", 1.012, 1.263, 13.174], ["Ni", 3.037, 4.583, 14.28], ["Al", 3.037, 2.065, 14.341], ["Ni", 1.012, 2.954, 15.384], ["Al", 1.012, 0.448, 15.458], ["Al", 3.037, 3.751, 16.6], ["Ni", 3.037, 1.261, 16.65], ["Al", 1.012, 2.098, 17.773], ["Ni", 1.012, 4.565, 17.781], ["Ni", 3.037, 2.919, 18.938], ["Al", 3.037, 0.437, 18.96], ["Al", 1.012, 3.749, 20.123], ["Ni", 1.012, 1.272, 20.124], ["Al", 3.037, 2.103, 21.287], ["Ni", 3.037, 4.582, 21.296], ["Al", 1.012, 0.451, 22.46], ["Ni", 1.012, 2.93, 22.463]], "upper_crystal": {"fills_the_heights_above_A": 23.047, "vectors_A": [[-4.05, 0.0, 0.0], [0.0, -4.9602, 0.0], [2.025, -1.6534, 1.1691]], "atoms_A": [["Ni", 3.037, 1.28, 16.617], ["Al", 3.037, 0.453, 18.955]]}}, "run_times": ["r²SCAN relaxation between two leads, in our DFT code (58 atoms): 12 s on one H200.", "r²SCAN relaxation of a bicrystal and its third vector, in our DFT code, 2 runs (88 to 176 atoms): 41 to 267 s each on 32 vCPUs (AMD EPYC, Intel Xeon).", "r²SCAN relaxation of a bicrystal and its third vector, in our DFT code, 2 runs (88 to 176 atoms): 11 s each on one H200.", "r²SCAN relaxation between two leads, in our DFT code, 3 runs (58 to 232 atoms): 51 to 221 s each on 32 vCPUs (Intel Xeon).", "r²SCAN transmission in our DFT code, 3 runs (86 to 344 atoms): 40 to 288 s each on one H100.", "PBEsol transmission in our DFT code, 2 runs (86 to 344 atoms): 69 to 218 s each on one H100.", "LAK transmission in our DFT code, 2 runs (86 to 344 atoms): 75 to 329 s each on one H100.", "PBEsol transmission in our DFT code, 2 runs (86 to 172 atoms): 1,078 to 5,824 s each on 32 vCPUs (Intel Xeon).", "LAK transmission in our DFT code, 2 runs (86 to 172 atoms): 248 to 4,278 s each on 32 vCPUs (AMD EPYC, Intel Xeon).", "r²SCAN transmission in our DFT code (172 atoms): 4,564 s on 32 vCPUs (Intel Xeon).", "r²SCAN relaxation of a bicrystal and its third vector, in our DFT code, 2 runs (44 atoms): 21 to 34 s each on 16 vCPUs (AMD EPYC)."]}